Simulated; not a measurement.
{"material": "monolayer PtTe₂ on 1T-TaS₂", "family": "contacts to monolayer semiconductors", "design": {"channel": "1T-PtTe2", "contact": "1T-TaS2", "face": null}, "system": "monolayer PtTe₂ on 1T-TaS₂", "channel": "PtTe₂", "contact": "1T-TaS₂", "contact_structure": "1T", "contact_face": "(0001)", "method": "One unstrained sheet on a slab of the contact, relaxed in r²SCAN+rVV10 by our DFT code, with 0.1 eV of Gaussian smearing, from a structure that the learned potential PET-MAD had chosen and relaxed. The free sheet's HSE06 band edges, with spin–orbit shifts from r²SCAN in VASP, are placed by the electrostatic potential at the sheet's innermost atoms. The values are the cells' weighted mean.", "check_against_measurements": {"summary": "Against published spectra of 18 monolayers on clean conductors (such as those of Bruix et al.), hole barriers were 0.20 eV off (root mean square, and 0.64 at worst), and the change from one channel to another 0.13 eV off, while three monolayer transistors' electron barriers (Xing et al. and Liu et al.) were 0.16 to 0.63 eV under the calculated ones. The change from one contact to another is much less sure: in those spectra it was 0.23 eV off, no better than predicting no change (0.20), and in devices, mostly of thicker flakes that were calculated as one sheet, it was 0.34 eV off against 0.42, a gain that rests on one laboratory's series, with only 5 of 14 large calculated changes measured at half their size or more. One more measured contact gave no result, as its relaxation didn't settle. A later comparison, with one spectrum each of MoSSe, WSSe, PtTe₂, phosphorene, arsenene and PbI₂ (such as that of Sakano et al.), was worse: their hole barriers were 0.38 eV off (0.73 for phosphorene), and a change of channel 0.41 eV, against 0.73 for predicting none. Beyond those, only the dichalcogenides of Mo and W, PtSe₂, InSe and GaSe were compared. The other properties, the metallic compounds and most of the other contacts weren't.", "properties": {"electron barrier": {"bar": "missed, with an error of 0.23 eV in a change of contact in spectra, against 0.20 for predicting no change, though it met the bar in devices and, over all the spectra, for a change of channel", "least_change_taken_as_resolved": "0.45 eV"}, "hole barrier": {"bar": "missed, with an error of 0.23 eV in a change of contact in spectra, against 0.20 for predicting no change, though it met the bar in devices and, over all the spectra, for a change of channel", "least_change_taken_as_resolved": "0.45 eV"}}, "failed": {"a barrier's change between two contacts, against spectra": "an error in a change of 0.23 eV, against a bar of 0.40 and 0.20 for predicting no change, though it beat that against devices"}}, "limits": "This is an ideal, clean and static contact to an undoped sheet, unlike a metal that is evaporated straight onto one. The free sheet's edges are moved rigidly, which leaves out the contact's screening of the gap and the mixing of their states. Barriers read from transistors can be far lower. Only pure Fe, Co and Ni have spin, and no charge density wave is looked for, though a contact's free top layer can relax into one. The sheet can shift one thin slab's work function by up to about 0.3 eV.", "caution": "Some of these results are doubtful; see the notes after them.", "definitions": "The electron barrier is the sheet's conduction edge less the Fermi level, and the hole barrier the Fermi level less its valence edge. The spacing is between the two facing planes of atoms. The work of separation parts the two without letting either relax.", "free_sheet": {"structure": "1T", "lattice_A": [3.959, 3.959], "ionisation_energy_eV": 4.578, "electron_affinity_eV": 3.926}, "values": {"electron_barrier_eV": 0.851, "hole_barrier_eV": -0.2, "work_function_of_slab_underside_eV": 5.205, "vacuum_level_change_on_adding_sheet_eV": -0.445, "rigid_work_of_separation_J_per_m2": 0.328, "spacing_between_outer_planes_A": 3.306}, "cells": [{"contact_thickness": "2 layers", "contact_strains": [0.0186, 0.0186], "area_A2": 40.71, "weight": 0.534, "values": {"electron_barrier_eV": 0.888, "hole_barrier_eV": -0.237, "work_function_of_slab_underside_eV": 5.211, "vacuum_level_change_on_adding_sheet_eV": -0.409, "rigid_work_of_separation_J_per_m2": 0.304, "spacing_between_outer_planes_A": 3.375}, "largest_force_eV_per_A": 0.038, "structure_from_learned_potential": {"cell_A": [[0.0, 6.856, 0.0], [-5.938, -3.428, 0.0], [0.0, 0.0, 29.255]], "symbols": ["Te", "Pt", "Te", "Te", "Pt", "Te", "Te", "Pt", "Te", "S", "S", "S", "S", "Ta", "Ta", "Ta", "Ta", "S", "S", "S", "S", "S", "S", "S", "S", "Ta", "Ta", "Ta", "Ta", "S", "S", "S", "S"], "positions_A": [[-3.964, 5.675, 22.254], [-3.96, 7.961, 20.827], [-1.981, 6.816, 19.4], [-0.004, 5.669, 22.255], [-0.004, 7.956, 20.831], [1.975, 6.817, 19.398], [-1.983, 9.103, 22.254], [-1.987, 11.389, 20.828], [-0.003, 10.242, 19.436], [0.002, 3.421, 16.093], [-2.966, 1.706, 16.125], [0.001, -0.008, 16.124], [-2.967, -1.721, 16.124], [-0.991, 1.708, 14.628], [-3.96, -0.007, 14.628], [-0.991, 5.136, 14.628], [-3.96, 3.422, 14.634], [-4.944, -1.727, 13.149], [-1.977, -0.01, 13.147], [-4.944, 1.707, 13.149], [-1.98, 3.418, 13.148], [0.0, 3.428, 9.967], [-2.969, 1.714, 9.967], [0.0, 0.0, 9.967], [-2.969, -1.714, 9.967], [-0.99, 1.714, 8.486], [-3.959, 0.0, 8.486], [-0.99, 5.142, 8.486], [-3.959, 3.428, 8.486], [-4.948, -1.714, 7.0], [-1.979, 0.0, 7.0], [-4.948, 1.714, 7.0], [-1.979, 3.428, 7.0]]}, "structure_after_dft": {"cell_A": [[0.0, 6.856, 0.0], [-5.938, -3.428, 0.0], [0.0, 0.0, 29.255]], "symbols": ["Te", "Pt", "Te", "Te", "Pt", "Te", "Te", "Pt", "Te", "S", "S", "S", "S", "Ta", "Ta", "Ta", "Ta", "S", "S", "S", "S", "S", "S", "S", "S", "Ta", "Ta", "Ta", "Ta", "S", "S", "S", "S"], "positions_A": [[-3.971, 5.664, 22.229], [-3.969, 7.951, 20.824], [-1.991, 6.807, 19.413], [-0.012, 5.662, 22.229], [-0.012, 7.946, 20.827], [1.965, 6.807, 19.417], [-1.992, 9.093, 22.229], [-1.995, 11.378, 20.825], [-0.014, 10.233, 19.443], [0.008, 3.428, 16.026], [-2.962, 1.714, 16.057], [0.009, 0.001, 16.057], [-2.961, -1.717, 16.057], [-0.984, 1.713, 14.553], [-3.948, -0.001, 14.553], [-0.982, 5.146, 14.554], [-3.951, 3.428, 14.552], [-4.94, -1.715, 13.055], [-1.971, -0.0, 13.056], [-4.94, 1.715, 13.056], [-1.972, 3.429, 13.056], [0.0, 3.428, 10.066], [-2.969, 1.714, 10.066], [0.0, 0.0, 10.066], [-2.969, -1.714, 10.066], [-0.99, 1.714, 8.572], [-3.959, 0.0, 8.572], [-0.99, 5.142, 8.572], [-3.959, 3.428, 8.572], [-4.948, -1.714, 7.075], [-1.979, 0.0, 7.075], [-4.948, 1.714, 7.075], [-1.979, 3.428, 7.075]]}}, {"contact_thickness": "2 layers", "contact_strains": [-0.0213, -0.0213], "area_A2": 122.14, "weight": 0.466, "values": {"electron_barrier_eV": 0.81, "hole_barrier_eV": -0.159, "work_function_of_slab_underside_eV": 5.198, "vacuum_level_change_on_adding_sheet_eV": -0.487, "rigid_work_of_separation_J_per_m2": 0.356, "spacing_between_outer_planes_A": 3.227}, "largest_force_eV_per_A": 0.027, "structure_from_learned_potential": {"cell_A": [[11.876, 0.0, 0.0], [-5.938, 10.285, 0.0], [0.0, 0.0, 29.48]], "symbols": ["Te", "Pt", "Te", "Te", "Pt", "Te", "Te", "Pt", "Te", "Te", "Pt", "Te", "Te", "Pt", "Te", "Te", "Pt", "Te", "Te", "Pt", "Te", "Te", "Pt", "Te", "Te", "Pt", "Te", "S", "S", "S", "S", "S", "S", "S", "S", "S", "S", "S", "S", "S", "Ta", "Ta", "Ta", "Ta", "Ta", "Ta", "Ta", "Ta", "Ta", "Ta", "Ta", "Ta", "Ta", "S", "S", "S", "S", "S", "S", "S", "S", "S", "S", "S", "S", "S", "S", "S", "S", "S", "S", "S", "S", "S", "S", "S", "S", "S", "S", "Ta", "Ta", "Ta", "Ta", "Ta", "Ta", "Ta", "Ta", "Ta", "Ta", "Ta", "Ta", "Ta", "S", "S", "S", "S", "S", "S", "S", "S", "S", "S", "S", "S", "S"], "positions_A": [[1.085, 4.467, 22.458], [1.106, 6.758, 21.042], [3.086, 5.613, 19.622], [-0.878, 7.905, 22.45], [-0.878, 10.187, 21.018], [1.116, 9.04, 19.617], [-2.858, 11.317, 22.448], [-2.868, 13.608, 21.037], [-0.898, 12.479, 19.609], [5.047, 4.462, 22.463], [5.053, 6.755, 21.053], [7.024, 5.632, 19.621], [3.077, 7.901, 22.48], [3.078, 10.181, 21.046], [5.049, 9.028, 19.621], [1.094, 11.336, 22.45], [1.087, 13.616, 21.023], [3.062, 12.457, 19.622], [9.014, 4.464, 22.443], [9.021, 6.756, 21.026], [11.018, 5.613, 19.624], [7.046, 7.887, 22.464], [7.039, 10.171, 21.033], [9.025, 9.038, 19.607], [5.067, 11.324, 22.458], [5.057, 13.604, 21.022], [7.039, 12.445, 19.616], [0.032, 0.002, 16.343], [3.222, 0.775, 16.483], [0.924, 3.178, 16.268], [-1.411, 5.538, 16.235], [-3.678, 7.9, 16.368], [6.393, 1.548, 16.465], [4.119, 3.945, 16.411], [1.783, 6.344, 16.372], [-0.472, 8.709, 16.474], [9.598, 2.34, 16.24], [7.303, 4.681, 16.317], [5.018, 7.093, 16.437], [2.742, 9.464, 16.414], [1.565, 1.245, 14.825], [4.591, 2.051, 14.86], [2.429, 4.594, 14.837], [-0.014, 7.048, 14.816], [-2.224, 9.278, 14.854], [7.611, 2.745, 14.794], [5.438, 5.3, 14.822], [3.233, 7.623, 14.833], [0.871, 10.012, 14.855], [-0.903, 3.684, 14.748], [-3.385, 6.125, 14.801], [6.316, 8.373, 14.827], [10.045, 0.322, 14.823], [-0.417, 1.794, 13.336], [2.767, 2.667, 13.307], [0.478, 5.054, 13.326], [-1.865, 7.388, 13.3], [-4.098, 9.727, 13.297], [5.906, 3.41, 13.264], [3.668, 5.818, 13.204], [1.384, 8.189, 13.263], [5.03, 0.258, 13.256], [9.087, 4.195, 13.317], [6.799, 6.592, 13.197], [4.566, 8.922, 13.2], [8.239, 0.998, 13.274], [0.0, 0.0, 10.1], [3.197, 0.791, 10.1], [0.914, 3.164, 10.1], [-1.37, 5.538, 10.1], [-3.654, 7.911, 10.1], [6.395, 1.582, 10.1], [4.111, 3.956, 10.1], [1.827, 6.329, 10.1], [-0.457, 8.702, 10.1], [9.592, 2.373, 10.1], [7.308, 4.747, 10.1], [5.024, 7.12, 10.1], [2.741, 9.494, 10.1], [1.37, 1.319, 8.555], [4.568, 2.11, 8.555], [2.284, 4.483, 8.555], [0.0, 6.856, 8.555], [-2.284, 9.23, 8.555], [7.765, 2.901, 8.555], [5.481, 5.274, 8.555], [3.197, 7.648, 8.555], [0.914, 10.021, 8.555], [-0.914, 3.692, 8.555], [-3.197, 6.065, 8.555], [6.395, 8.439, 8.555], [10.049, 0.527, 8.555], [-0.457, 1.846, 7.0], [2.741, 2.637, 7.0], [0.457, 5.01, 7.0], [-1.827, 7.384, 7.0], [-4.111, 9.757, 7.0], [5.938, 3.428, 7.0], [3.654, 5.802, 7.0], [1.37, 8.175, 7.0], [5.024, 0.264, 7.0], [9.135, 4.219, 7.0], [6.851, 6.593, 7.0], [4.568, 8.966, 7.0], [8.222, 1.055, 7.0]]}, "structure_after_dft": {"cell_A": [[11.876, 0.0, 0.0], [-5.938, 10.285, 0.0], [0.0, 0.0, 29.48]], "symbols": ["Te", "Pt", "Te", "Te", "Pt", "Te", "Te", "Pt", "Te", "Te", "Pt", "Te", "Te", "Pt", "Te", "Te", "Pt", "Te", "Te", "Pt", "Te", "Te", "Pt", "Te", "Te", "Pt", "Te", "S", "S", "S", "S", "S", "S", "S", "S", "S", "S", "S", "S", "S", "Ta", "Ta", "Ta", "Ta", "Ta", "Ta", "Ta", "Ta", "Ta", "Ta", "Ta", "Ta", "Ta", "S", "S", "S", "S", "S", "S", "S", "S", "S", "S", "S", "S", "S", "S", "S", "S", "S", "S", "S", "S", "S", "S", "S", "S", "S", "S", "Ta", "Ta", "Ta", "Ta", "Ta", "Ta", "Ta", "Ta", "Ta", "Ta", "Ta", "Ta", "Ta", "S", "S", "S", "S", "S", "S", "S", "S", "S", "S", "S", "S", "S"], "positions_A": [[1.101, 4.458, 22.337], [1.12, 6.748, 20.938], [3.102, 5.602, 19.54], [-0.865, 7.895, 22.329], [-0.867, 10.18, 20.923], [1.126, 9.037, 19.544], [-2.851, 11.311, 22.333], [-2.854, 13.599, 20.933], [-0.882, 12.469, 19.526], [5.062, 4.455, 22.342], [5.07, 6.747, 20.947], [7.04, 5.624, 19.53], [3.094, 7.891, 22.358], [3.094, 10.174, 20.947], [5.06, 9.021, 19.534], [1.11, 11.33, 22.334], [1.103, 13.61, 20.92], [3.076, 12.448, 19.538], [9.031, 4.461, 22.322], [9.038, 6.749, 20.916], [11.033, 5.606, 19.53], [7.064, 7.883, 22.338], [7.053, 10.165, 20.924], [9.04, 9.037, 19.518], [5.085, 11.319, 22.34], [5.072, 13.597, 20.917], [7.053, 12.439, 19.527], [0.0, 0.014, 16.271], [3.224, 0.763, 16.385], [0.907, 3.184, 16.229], [-1.411, 5.553, 16.157], [-3.697, 7.911, 16.233], [6.407, 1.524, 16.364], [4.077, 3.922, 16.331], [1.786, 6.352, 16.401], [-0.453, 8.69, 16.429], [9.608, 2.362, 16.192], [7.283, 4.678, 16.198], [4.981, 7.076, 16.347], [2.728, 9.469, 16.431], [1.546, 1.292, 14.75], [4.627, 2.068, 14.786], [2.305, 4.668, 14.785], [0.066, 7.019, 14.745], [-2.114, 9.262, 14.773], [7.714, 2.679, 14.718], [5.357, 5.232, 14.744], [3.12, 7.686, 14.787], [0.948, 9.927, 14.786], [-0.867, 3.731, 14.673], [-3.358, 6.113, 14.717], [6.189, 8.4, 14.774], [9.956, 0.352, 14.77], [-0.434, 1.794, 13.289], [2.77, 2.684, 13.261], [0.472, 5.06, 13.187], [-1.842, 7.384, 13.223], [-4.105, 9.722, 13.295], [5.927, 3.422, 13.199], [3.63, 5.846, 13.162], [1.379, 8.19, 13.112], [5.054, 0.267, 13.191], [9.096, 4.191, 13.231], [6.774, 6.6, 13.165], [4.52, 8.932, 13.127], [8.213, 0.984, 13.13], [0.0, 0.0, 10.246], [3.197, 0.791, 10.246], [0.914, 3.164, 10.246], [-1.37, 5.538, 10.246], [-3.654, 7.911, 10.246], [6.395, 1.582, 10.246], [4.111, 3.956, 10.246], [1.827, 6.329, 10.246], [-0.457, 8.702, 10.246], [9.592, 2.373, 10.246], [7.308, 4.747, 10.246], [5.024, 7.12, 10.246], [2.741, 9.494, 10.246], [1.37, 1.319, 8.7], [4.568, 2.11, 8.7], [2.284, 4.483, 8.7], [0.0, 6.856, 8.7], [-2.284, 9.23, 8.7], [7.765, 2.901, 8.7], [5.481, 5.274, 8.7], [3.197, 7.648, 8.7], [0.914, 10.021, 8.7], [-0.914, 3.692, 8.7], [-3.197, 6.065, 8.7], [6.395, 8.439, 8.7], [10.049, 0.527, 8.7], [-0.457, 1.846, 7.146], [2.741, 2.637, 7.146], [0.457, 5.01, 7.146], [-1.827, 7.384, 7.146], [-4.111, 9.757, 7.146], [5.938, 3.428, 7.146], [3.654, 5.802, 7.146], [1.37, 8.175, 7.146], [5.024, 0.264, 7.146], [9.135, 4.219, 7.146], [6.851, 6.593, 7.146], [4.568, 8.966, 7.146], [8.222, 1.055, 7.146]]}}], "notes_on_the_results": {"notes": ["in the second cell, the contact's top layer has distorted, by up to 0.22 Å, as in a charge density wave that fits this cell or by the sheet's pull, while the slab's bottom was held flat, so the barriers and the step in the vacuum level include any change that this makes in the contact", "a negative hole barrier means that there is none, and its size is overstated, by up to 0.33 eV, since in the slab's own method, which has no spin–orbit coupling, that band begins to fill so much later"]}, "run_times": ["starting structure from the learned potential PET-MAD, 2 runs (33 to 105 atoms): 26 to 83 s each on 16 vCPUs (AMD EPYC).", "r²SCAN+rVV10 relaxation in our DFT code (33 atoms): 118 s on 16 vCPUs (Intel Xeon).", "r²SCAN+rVV10 single point in our DFT code (33 atoms): 61 s on 16 vCPUs (AMD EPYC).", "r²SCAN+rVV10 single points on the whole and its two parts in our DFT code (33 atoms): 143 s on 16 vCPUs (Intel Xeon).", "r²SCAN+rVV10 relaxation in our DFT code (105 atoms): 948 s on 60 vCPUs (AMD EPYC).", "r²SCAN+rVV10 single point in our DFT code (105 atoms): 165 s on 60 vCPUs (Intel Xeon).", "r²SCAN+rVV10 single points on the whole and its two parts in our DFT code (105 atoms): 181 s on 60 vCPUs (AMD EPYC)."]}